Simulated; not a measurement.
{"fragment": "CH3", "formula": "CH3", "covered_by": "Br*, 12 in the cell, or 8.8 a nm²", "face": "C54-TiSi₂(111)", "about": "Part of a network of reactions for the thermal atomic layer deposition of TiSi2 on itself. The slab was cut from the crystal at rev-vdW-DF2's lattice (a = 4.805, b = 8.267, c = 8.541 Å), and is 6.9 Å thick, with its lowest 42% of atoms held and Si outermost. In rev-vdW-DF2 it had the lowest surface energy of 26 endings of 9 low-index faces that aren't polar, each in its smallest cell, at chemical potentials midway between those of the film's equilibria with its two neighbouring solids. In rev-vdW-DF2's tests of this slab with Cl, CO and an adatom, a finer k-mesh than the energies' moved an energy of adsorption by up to 0.01 eV (1.1%), a wider cell (where the site was the same) by 0.006 eV (0.5%), and more held layers by 0.04 eV (3.5%), where the percentages are of those energies' mean size. The film is taken to be this form of the crystal, though it may grow in another, or be amorphous.", "method": "Plane-wave PAW DFT in our DFT code. rev-vdW-DF2 made the structures and vibrations, from starts that learned potentials proposed, and r²SCAN+rVV10, optB88-vdW and RPBE are single points on those structures. optB88-vdW is close kin to rev-vdW-DF2, so their agreement shows little. RPBE has no dispersion, so it binds large fragments too weakly, to the slab and to each other. A star marks what is adsorbed. Energies are electronic, with no zero-point energy unless they say so. PET-MAD ran with D3 dispersion. The slab is Ti24Si48, with its lowest 30 atoms held, in a cell of 1.36 nm² by 22.5 Å, with a dipole correction. Its k-mesh is 2×2 shifted for structures and 3×3 for energies, which are extrapolated from a Gaussian smearing of 0.2 eV. Each energy had a search for lower electronic states. rev-vdW-DF2's also tested for a magnet, and the other methods have spin only where it found one. In a bond or a structure the slab's atoms are marked (s) and the layer's (l), and z is from the slab's highest atom under the layer alone. Atoms count as bonded within 1.22 times the sum of their covalent radii plus 0.1 Å, and hollows of different stacking aren't told apart. Wavenumbers are with the slab held still, so by the reduced mass the stretch of a bond to one of its atoms is too low, by up to about half where that atom is much the lighter. The layer is held still too, so the stretch of a heavy atom's bond to one of its light atoms can be several times too low. The layer's copies are spectators, and whatever the equation names is added to them. Every structure has that same count, which stay whole on the slab but are arranged anew, and its energy is taken against the layer alone, as its own search arranged it, which needn't be the lowest way. What is added can squeeze the spectators into the rest of a small cell, which can cost more than on a wide face at this coverage. Only a metal atom that is added, bare or in a complex, may bond to spectators, and not if one of its ligands is their like. Any other bond to one counts as another species, and so as another step. Whether such a layer would form, or last at a process's temperature, isn't tested here.", "the_layer_alone_in_rev-vdW-DF2": {"copies_by_their_bonds": {"Br to 1 Si and 1 Ti": 5, "Br to 1 Si": 4, "Br to 1 Si and 2 Ti": 2, "Br to 2 Si and 1 Ti": 1}, "it_rebuilds_the_face": "It moves atoms of the slab by up to about 1.8 Å."}, "known_errors": ["Against 9 binding energies of H, O and small molecules on Ru, Rh and Ir, derived from measurements, the mean absolute error was 0.33 eV (29% of the mean size) in rev-vdW-DF2, 0.49 (43%) in r²SCAN+rVV10, 0.33 (29%) in optB88-vdW and 0.29 (25%) in RPBE. In rev-vdW-DF2, all of them were too strong. RPBE's error is mostly that of NH₃ and two alkanes, which it binds too weakly or not at all. In rev-vdW-DF2, 7 differences between them of over 0.2 eV (0.61 on average) were 25% off, and 100% had the right sign. So rev-vdW-DF2 missed our pass mark (0.2 eV and 25%, with differences under 50% off and 85% right in sign). Trends between faces are barely tested. No measured case had a halogen, a precursor or a large ligand, or was on Mo or a compound.", "That check is of clean faces. Among spectators only two values were checked, water's binding among O on Ru and CO's barrier to burning among O on Rh (with 0.44 of a layer, against the measured 0.5), and the mean absolute error was 0.18 eV (20% of the mean size) in rev-vdW-DF2, 0.33 (37%) in r²SCAN+rVV10, 0.18 (21%) in optB88-vdW and 0.27 (30%) in RPBE. These are too few for a pass.", "A lower arrangement may exist. A fragment that is no step's reactant has seldom had such a start.", "Of 161 random states and tops on covered faces, a search twice as long from another seed found one lower by over 0.1 eV for 29 (18%), by 1.12 eV at most, and only a higher one for 25. It found one for 1 of the 2 that had none.", "In 14 random cases with no spin in the narrower cells, VASP's r²SCAN+rVV10 gave the saddles' heights over their two ends within 0.008 eV of this program's on average (1.0% of their mean size), and 0.04 eV at worst."], "search": "The learned potential PET-MAD relaxed 124 starts, and then 64 changes to the lowest. Some were set aside, as a spectator rose out of contact with the slab (19 starts); one of the slab's atoms left its site (18 starts); it bonded to a spectator (7 starts). Another learned potential relaxed the lowest again. DFT relaxed 2 of the proposed structures.", "reaction": "CH3(g) → CH3*", "its_energy_eV": {"covered": {"rev-vdW-DF2": -2.18, "r²SCAN+rVV10": -2.16, "optB88-vdW": -2.14, "RPBE": -1.54, "range": "0.64 eV, 32% of their mean size (0.04 eV without RPBE)", "signs": "agree"}, "clean": {"rev-vdW-DF2": -2.18, "r²SCAN+rVV10": -2.09, "optB88-vdW": -2.11, "RPBE": -1.72}}, "rise_from_the_clean_face_eV": {"rev-vdW-DF2": 0.0, "r²SCAN+rVV10": -0.08, "optB88-vdW": -0.03, "RPBE": 0.17, "range": "0.25 eV, of values near zero (0.08 eV without RPBE)", "signs": "differ, but only by RPBE's"}, "in_rev-vdW-DF2": {"bonded": "C to 1 Si", "bonded_on_the_clean_face": "C to 1 Si", "bonds_to_the_slab_Å": {"C1–Si(s)": [1.9]}, "own_bonds_Å": {"C1–H2": 1.09, "C1–H3": 1.1, "C1–H4": 1.09}, "bader_charge_e": -0.55, "bader_charges_e": {"C1": -0.69, "H2": 0.05, "H3": 0.04, "H4": 0.05}, "work_function_eV": {"the_layer_alone": 5.25, "with_it": 5.11}, "to_the_nearest_spectators_Å": ["H2–Br(l) 2.58", "H4–Br(l) 2.82", "C1–Br(l) 3.28"], "structure_Å": "C1 0.00 0.00 2.00; H2 -0.10 1.05 2.28; H3 0.94 -0.41 2.41; H4 -0.84 -0.58 2.40; Si(s) 0.03 -0.23 0.12; Br(l) -0.58 3.12 0.82; Br(l) -3.21 -1.24 1.03; Br(l) -0.22 -3.27 2.09"}, "doubts": ["Some of these results are doubtful; see the notes after them."], "notes_on_the_results": {"doubts": ["CH3*, with the layer, moves an atom of the slab by about 2.2 Å, so it doesn't simply lie on the face as that was cut.", "The layer itself may not last. In rev-vdW-DF2 a structure of it in which one of the slab's atoms left its site lay 0.65 eV lower, and was set aside."]}, "run_times": ["a search for a fragment's layers with the learned potential PET-MAD (96 atoms): 2,700 s on 16 vCPUs (AMD EPYC).", "anneals by molecular dynamics, and relaxations with a learned potential, and not DFT (84 atoms): 110 s on one shared H100.", "relaxations with a learned potential, and not DFT, 2 runs (84 to 88 atoms): 1 to 3 s each on one shared H100.", "rev-vdW-DF2 relaxation of a slab in our DFT code, 7 runs (84 to 88 atoms): 79 to 222 s each on 16 vCPUs (AMD EPYC, Intel Xeon).", "rev-vdW-DF2 single point on a slab in our DFT code, with a search for lower electronic states, 5 runs (84 to 88 atoms): 43 to 287 s each on 16 vCPUs (AMD EPYC, Intel Xeon).", "a search for a fragment's poses with the learned potential PET-MAD (76 atoms): 107 s on 16 vCPUs (AMD EPYC).", "a search for a fragment's poses among spectators with the learned potential PET-MAD (88 atoms): 613 s on 16 vCPUs (AMD EPYC).", "r²SCAN+rVV10 single point on a slab in our DFT code, with a search for lower electronic states, 3 runs (84 to 88 atoms): 104 to 123 s each on 16 vCPUs (AMD EPYC).", "optB88-vdW single point on a slab in our DFT code, with a search for lower electronic states, 3 runs (84 to 88 atoms): 56 to 132 s each on 16 vCPUs (AMD EPYC, Intel Xeon).", "RPBE single point on a slab in our DFT code, with a search for lower electronic states, 3 runs (84 to 88 atoms): 27 to 43 s each on 16 vCPUs (AMD EPYC).", "rev-vdW-DF2 force constants of an adsorbate by finite differences in our DFT code (88 atoms): 639 s on 16 vCPUs (Intel Xeon)."]}